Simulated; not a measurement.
{"formula": "RbPdAuCl6", "space_group": "Cm", "property": "electric field gradients and quadrupole couplings", "method": {"name": "r²SCAN+rVV10", "program": "dft", "known_error": "These runs use's own PAW data, which differ from the ground state's."}, "notes": ["The gradients are for atoms at rest. Vzz is the tensor's principal value of largest size. A coupling is the size of eQVzz/h, for the isotope's tabulated quadrupole moment Q (Stone, IAEA, INDC(NDS)-0833, 2021). A site's number counts its element's sites in the structure's order.", "Spin–orbit coupling is left out, which can move the gradients at and beside Au. In our tests it moved some heavy elements' by next to nothing, and Bi's in Bi₂Se₃ by over half."], "caution": "Some of these results are doubtful; see the notes after them.", "structure": {"cell": {"a": 11.711, "b": 4.114, "c": 10.724, "beta": 109.65}, "sites": [["Rb", "2a", 0, 0, 0], ["Pd", "2a", 0.4827, 0, 0.321], ["Au", "2a", 0.4971, 0, 0.6462], ["Cl", "2a", 0.3362, 0, 0.1168], ["Cl", "2a", 0.3457, 0, 0.4397], ["Cl", "2a", 0.3563, 0, 0.7504], ["Cl", "2a", 0.6314, 0, 0.2306], ["Cl", "2a", 0.6326, 0, 0.5307], ["Cl", "2a", 0.6492, 0, 0.8481]], "relaxed_in": "r²SCAN+rVV10", "starting_structure": "a calculated one from the Alexandria database"}, "values": {"sites": {"Rb": {"Vzz_1e21_V_per_m2": -1.24, "asymmetry": 0.72, "isotope": "87Rb", "quadrupole_coupling_size_MHz": 4.0, "highest_NQR_line_MHz": 2.16}, "Pd": {"Vzz_1e21_V_per_m2": null}, "Au": {"Vzz_1e21_V_per_m2": 4.84, "asymmetry": 0.69, "Vzz_axis": "along b", "isotope": "197Au", "quadrupole_coupling_size_MHz": 64.0, "highest_NQR_line_MHz": 34.5}, "Cl1": {"Vzz_1e21_V_per_m2": 21.6, "asymmetry": 0.04, "isotope": "35Cl", "quadrupole_coupling_size_MHz": 42.7, "highest_NQR_line_MHz": 21.3}, "Cl2": {"Vzz_1e21_V_per_m2": 21.6, "asymmetry": 0.95, "isotope": "35Cl", "quadrupole_coupling_size_MHz": 42.7, "highest_NQR_line_MHz": 24.4}, "Cl3": {"Vzz_1e21_V_per_m2": 30.9, "asymmetry": 0.07, "isotope": "35Cl", "quadrupole_coupling_size_MHz": 61.0, "highest_NQR_line_MHz": 30.5}, "Cl4": {"Vzz_1e21_V_per_m2": 22.5, "asymmetry": 0.01, "isotope": "35Cl", "quadrupole_coupling_size_MHz": 44.4, "highest_NQR_line_MHz": 22.2}, "Cl5": {"Vzz_1e21_V_per_m2": -20.8, "asymmetry": 0.94, "isotope": "35Cl", "quadrupole_coupling_size_MHz": 41.1, "highest_NQR_line_MHz": 23.4}, "Cl6": {"Vzz_1e21_V_per_m2": 30.1, "asymmetry": 0.06, "isotope": "35Cl", "quadrupole_coupling_size_MHz": 59.4, "highest_NQR_line_MHz": 29.7}}}, "ground_state": {"method": "r²SCAN+rVV10", "program": "dft", "energy_above_hull_meV_per_atom": 69, "magnetic_order": "none"}, "notes_on_the_results": {"notes": ["In 10²¹ V/m², Vzz comes out as −20.8 (asymmetry 0.07) at Pd. That isn't given as a value, since it's what is left of large parts that cancel, on which our codes have disagreed.", "By Löwdin's projections in the DFT code, Au's d orbitals hold 9.25 electrons, and dxy + dx²−y² − (dxz + dyz)/2 − dz² is −0.58, with z along the axis of Vzz. These counts move charge from anions to cations, so they compare only between sites with like neighbours, and to about 0.03 electron. A positive imbalance makes Vzz more positive, but uneven p orbitals, which aren't counted, often outweigh it.", "The gradient at Au is less sure than the known error says. Those of linear gold(I) were 11 to 38% too small, and those of square-planar gold(III) up to 1.9 mm/s off, most of all where the measured one is near zero.", "Where the asymmetry is near 1, Vzz's sign and axis say little.", "The remaining notes are on the crystal's structure and ground state.", "The crystal's relaxation began in space group P1 with 9 atoms in the primitive cell, and ended within 0.03 Å of the higher symmetry of space group Cm.", "In our tests on compounds of Rh, Ir, Pd, Pt or Au with oxygen or a halogen, so narrow a gap in r²SCAN+rVV10 was typically 45 to 65% narrower than HSE06's, which may itself be too wide."]}, "run_times": {"this_property": ["r²SCAN+rVV10 single point with electric field gradients (9 atoms, 162 k-points): 86 s on 4 vCPUs (Intel Xeon).", "r²SCAN+rVV10 single point (9 atoms, 162 k-points): 12 s on 16 vCPUs (AMD EPYC).", "Together these used 8.9 vCPU-minutes."]}}